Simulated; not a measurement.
{"formula": "YAgCdF6", "space_group": "P4_2nm", "property": "spin–orbit splittings at the band edges", "method": {"name": "r²SCAN with spin–orbit coupling", "program": "dft", "known_error": "In our tests on 11 semiconductors with no atom heavier than tellurium, r²SCAN's split-off energies were typically 5% under the measured ones (in Carrier and Wei, arXiv:cond-mat/0403409), while its gaps are usually too narrow, and its spin splittings have had only one test against measurement (Sakano et al., arXiv:1205.3005)."}, "notes": ["The bands, and so the gap, were made self-consistent with spin–orbit coupling, with no atom moved.", "Coordinates of k are in the reciprocal axes of the conventional cell.", "The remaining notes are on the crystal's structure and ground state.", "r²SCAN puts Cu's and Ag's filled d levels too high, so such a compound's gap is typically 1 to 2 eV too narrow, and can close."], "structure": {"cell": {"a": 5.254, "c": 10.695}, "sites": [["Ag", "2a", 0, 0, 0], ["Y", "2a", 0, 0, 0.3328], ["Cd", "2a", 0, 0, 0.6673], ["F", "4c", 0.1798, 0.1798, 0.4962], ["F", "4c", 0.204, 0.204, 0.1869], ["F", "4c", 0.208, 0.208, 0.8186]], "relaxed_in": "r²SCAN", "starting_structure": "a calculated one from the Alexandria database"}, "values": {"r²SCAN_gap_without_the_coupling_eV": 2.61, "r²SCAN_gap_with_the_coupling_eV": 2.55, "valence_top_at": "near k = (0.5, 0.04, 0.5)", "conduction_bottom_at": "Γ", "valence_spin_splitting_meV": 5, "conduction_spin_splitting_meV": 0, "conduction_spin_splitting_coefficient_α_eV_Å": "under 0.05"}, "ground_state": {"method": "r²SCAN", "program": "dft", "energy_above_hull_meV_per_atom": 99, "magnetic_order": "none"}, "notes_on_the_results": {"notes": ["Without the coupling, neither edge is a threefold level that lies clear of the other bands, so no split-off energy is given.", "Spins at the valence edge: the band's two branches lie 5.1 meV apart. The edge lies 0.050 Å⁻¹ from R, where time reversal makes them meet, and 2.1 meV higher than the band there. At R the level is fourfold, or nearly, so no one linear coefficient describes it. In the directions that were tried, a step of 0.004 Å⁻¹ parts the two levels nearest the gap as an α of up to 0.10 eV Å would, which doesn't count.", "Spins at the conduction edge: the band's two branches lie within 1 meV of each other. Near Γ they have no splitting that is linear in k, or one with a coefficient under 0.05 eV Å."]}, "run_times": {"this_property": ["r²SCAN+SOC single point with band energies (18 atoms, 36 k-points, with a search for the band edges over many further k-points): 52 s on 16 vCPUs (Intel Xeon)."]}}